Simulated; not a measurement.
{"formula": "YRhTe", "space_group": "F-43m", "property": "phonon spectrum", "method": {"name": "harmonic phonons by finite displacements in r²SCAN", "program": "The DFT code for the forces and phonopy 4.13 for the interpolation, with our own scripts for the force constants and sums", "known_error": "In our tests of r²SCAN on insulators without moments, the highest optical frequency at Γ, without any longitudinal shift, was typically 1.3% from the measured one (91 crystals) and the entropy at 298 K 1.2% (62), with nine in ten within about 6 and 4%, but one soft polar mode was 30% too low."}, "notes": ["The force constants are from frozen waves at 8 distinct wavevectors, on a superlattice that is at least 18 Å across.", "The LO–TO splitting is from Born charges and ε∞ found by perturbation theory with r²SCAN.", "The optical frequencies at Γ are without the shift of the longitudinal modes.", "The sums over the modes are given whether or not the crystal survives to each temperature, and leave out anharmonicity and thermal expansion.", "An instability between the calculated wavevectors could be missed, as could a weak one to a uniform strain.", "The Debye temperature is that of a Debye spectrum with the same mean frequency, and can lie far from the usual one, which rests on the sound waves.", "The dispersion's lines are in the reciprocal axes of the conventional cell, and run from Γ up to the wave that doubles the primitive cell. A point with * is interpolated, which is least sure for the lowest branches, and can make a real mode imaginary. At ζ = 0 the longitudinal modes have their shift for that direction.", "The values leave out spin–orbit coupling."], "caution": "The crystal's structure or ground state is in some doubt; see the notes after the results.", "values": {"has_imaginary_modes": false, "highest_frequency_cm-1": 201, "optical_frequencies_at_gamma_cm-1": [136, 136, 136, 184, 184, 184], "highest_longitudinal_frequency_at_gamma_cm-1": 200, "frequencies_at_zone_boundary_cm-1": {"L": [86, 86, 132, 132, 134, 143, 169, 169, 190], "X": [101, 103, 103, 110, 110, 145, 183, 183, 199]}, "dispersion_cm-1": {"(ζ, 0, 0)": {"ζ = 0": [0, 0, 0, 136, 136, 141, 184, 184, 200], "ζ = 1/4*": [30, 30, 60, 136, 136, 141, 185, 185, 197], "ζ = 1/2": [59, 59, 109, 132, 133, 133, 184, 184, 193], "ζ = 3/4*": [85, 85, 112, 123, 123, 138, 183, 183, 195], "ζ = 1": [101, 103, 103, 110, 110, 145, 183, 183, 199]}, "(ζ, ζ, 0)": {"ζ = 0": [0, 0, 0, 136, 136, 141, 184, 184, 200], "ζ = 1/4*": [43, 47, 80, 135, 137, 142, 177, 185, 199], "ζ = 1/2": [82, 85, 119, 127, 132, 143, 168, 180, 195], "ζ = 3/4*": [100, 103, 112, 116, 116, 143, 176, 179, 198], "ζ = 1": [101, 103, 103, 110, 110, 145, 183, 183, 199]}, "(ζ, ζ, ζ)": {"ζ = 0": [0, 0, 0, 136, 136, 141, 184, 184, 200], "ζ = 1/8*": [28, 28, 51, 136, 136, 142, 182, 182, 201], "ζ = 1/4": [55, 55, 94, 136, 136, 142, 178, 178, 201], "ζ = 3/8*": [76, 76, 124, 134, 134, 141, 172, 172, 195], "ζ = 1/2": [86, 86, 132, 132, 134, 143, 169, 169, 190]}}, "density_of_states": {"bin_width_cm-1": 20, "percent_of_modes": [0, 1, 2, 5, 13, 14, 23, 8, 14, 19, 0]}, "mean_frequency_cm-1": 136, "mean_frequency_by_element_cm-1": {"Y": 159, "Rh": 121, "Te": 127}, "debye_temperature_of_the_mean_frequency_K": 260, "widest_gap_cm-1": 15, "branch_groups": [{"branches": 6, "range_cm-1": [0, 148], "kinetic_energy_percent": {"Rh": 44, "Te": 42, "Y": 14}}, {"branches": 3, "range_cm-1": [163, 201], "kinetic_energy_percent": {"Y": 72, "Te": 16, "Rh": 12}}], "zero_point_energy_meV_per_atom": 25.2, "vibrational_free_energy_meV_per_atom": {"50 K": 25, "100 K": 20, "200 K": -2, "298 K": -35, "600 K": -181, "1000 K": -435}, "vibrational_entropy_J_per_K_mol_atoms": {"50 K": 3.8, "100 K": 13.4, "200 K": 27.9, "298 K": 37.3, "600 K": 54.4, "1000 K": 67.0}, "isochoric_heat_capacity_J_per_K_mol_atoms": {"50 K": 8.8, "100 K": 18.2, "200 K": 22.9, "298 K": 24.0, "600 K": 24.7, "1000 K": 24.9}, "isochoric_specific_heat_at_298_K_J_per_g_K": 0.225, "mean_on_site_force_constant_N_per_m": {"Y": 142, "Rh": 96, "Te": 129}, "rms_displacement_along_one_axis_at_298_K_Å": {"Y": 0.074, "Rh": 0.083, "Te": 0.073}, "rms_displacement_along_one_axis_at_0_K_Å": {"Y": 0.037, "Rh": 0.039, "Te": 0.034}}, "structure": {"cell": {"a": 6.501}, "sites": [["Y", "4a", 0, 0, 0], ["Rh", "4c", 0.25, 0.25, 0.25], ["Te", "4b", 0.5, 0.5, 0.5]], "relaxed_in": "r²SCAN", "starting_structure": "a calculated one from the Alexandria database"}, "ground_state": {"method": "r²SCAN", "program": "dft", "energy_above_hull_meV_per_atom": 0, "magnetic_order": "none"}, "notes_on_the_results": {"notes": ["The zone's boundary is listed only where a wave doubles the cell. The softest mode there has 63% of its kinetic energy on Rh, 19% on Te and 18% on Y, and moves the atoms mostly across the wavevector. Rh moves furthest.", "The remaining notes are on the crystal's structure and ground state.", "Without spin–orbit coupling, a narrow gap in r²SCAN of a compound of Sb, Te, Hg or Tl can be too wide as well as too narrow."]}, "run_times": {"this_property": ["r²SCAN single point, 3 runs (3 atoms, 1,024 k-points): 7 to 28 s each on 4 vCPUs (AMD EPYC), summing to 62 s.", "r²SCAN single point, 21 runs: from 18 s (6 atoms, 512 k-points) to 40 s (12 atoms, 256 k-points) on 16 vCPUs, summing to 11 min.", "r²SCAN DFPT permittivity and Born charges with their ground state (3 atoms, 8×8×8 k-mesh, 11×11×11 k-mesh for the density and further k-points of its own for the field's response): 85 s on 4 vCPUs (AMD EPYC).", "phonopy, phonon spectrum and thermal properties from given force constants (3 atoms): 2 s on 4 vCPUs (Intel Xeon).", "phonopy, phonon density of states from given force constants (3 atoms): 2 s on 4 vCPUs (Intel Xeon).", "phonopy, phonon dispersion from given force constants (3 atoms): 2 s on 4 vCPUs (Intel Xeon).", "Together these used 3.1 vCPU-hours."]}}